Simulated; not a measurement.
{"title": "Selective deposition: MoO₂Cl₂ [dichlorodioxomolybdenum] on a layer of the inhibitor SiMe₃(NMe₂) [(dimethylamino)trimethylsilane] on bare cubic TaN(100), distorted", "layer": {"each_molecule_binds_by": "SiMe₃(NMe₂) → SiC₅H₁₄N* + ½ H₂", "molecules_in_the_full_cell": 3, "molecules_per_nm2": 1.9, "note": "The layer is taken as given here, whether or not it would form and last at a process's temperature."}, "notation": "A star marks what is bound to the surface, and an inhibitor's group is written as its formula in square brackets.", "series": [{"series": "Selective deposition: MoO₂Cl₂ [dichlorodioxomolybdenum] on a layer of SiMe₃(NMe₂) [(dimethylamino)trimethylsilane] on each surface", "what_changes": "the surface"}, {"series": "Selective deposition: each precursor on a layer of SiMe₃(NMe₂) [(dimethylamino)trimethylsilane] on bare cubic TaN(100), distorted", "what_changes": "the precursor"}, {"series": "Selective deposition: MoO₂Cl₂ [dichlorodioxomolybdenum] on a layer of each inhibitor on bare cubic TaN(100), distorted", "what_changes": "the inhibitor"}], "method": {"slab": "The slab was cut from the bulk crystal, with 3 atomic layers. The lowest is held at the bulk's places. The best arrangements from annealing with the learned potential PET-MAD-S were at most 0.01 eV lower in DFT. Learned potentials proposed the layer's packing. For this record DFT relaxed all but the 32 held atoms of the slab's 159 (Ta₄₈Si₃C₁₅H₄₂N₅₁), in a periodic cell of 12.41 by 12.41 Å at 90° (1.54 nm²) that is 22.5 Å high. Those atoms and that height are the full layer's.", "dft": "Plane-wave PAW DFT, with a cutoff of 540 eV (around which the plane waves fade out), a 3×3 mesh of k-points centred on Γ, Gaussian smearing of 0.2 eV and a dipole correction. Each gas is one molecule in a box, at the same cutoff. Structures were converged on r²SCAN+rVV10's own forces, to 0.05 eV/Å, or at worst 0.1, unless a doubt says otherwise, by our optimiser, in which a learned potential only chooses the next point. Each energy is then a single point with a search for lower electronic states, magnetic ones included. The values in optB88-vdW and rev-vdW-DF2 are such single points on r²SCAN+rVV10's structures, and not those methods' own minima or saddles.", "search": "The structures were proposed by the potential PET-MAD (PET-MAD-S 1.6, learned from r²SCAN without spin), with D3(BJ) added. It would flatten this face, so its forces on the face's atoms were shifted to vanish at the clean slab's structure in DFT. For binding, the whole precursor was dropped on the layer from up to 32 starts, and the lowest were briefly annealed with the layer. A reaction's own start counts as bound too, unless the potential's way in to it has a hump that would hinder it. A lower start behind such a hump is noted, or listed as a reaction if it binds by over 1.8 eV. Each search's energies count from the lowest, in DFT, of a few forms of the layer alone, among them any lower one that it had itself made. These reactions were searched, unless a note says otherwise: the sort that is fastest on the clean face and up to two others, at the roomiest places that the layer leaves, and the likeliest of a few sorts of attack on the inhibitor. For each, the precursor was lowered into the layer from up to 32 starts, held with its bonds half made, and annealed. The lowest structures were climbed to saddles, or scanned along those bonds. Where the top was low, the precursor was also drawn back out by stages, to look for a higher point on its way in. DFT then converged the best path's top and its products, but didn't follow the path between them. A saddle has a negative curvature in DFT along the reacting bonds, and may have soft unstable motions besides. Where none was reached, the top is a structure that springs held, without the springs' energy, which can lie above or below the true saddle. Where the way in has a top too, the values are for the one whose free energy at 500 K is estimated to be higher, and each rate takes whichever is higher by its own method and temperature. A second learned potential also annealed some of the best structures, and its structure is used where DFT found that clearly lower. A lower pose or path, or another reaction altogether, may exist.", "warnings": "The optimiser's points go through the program's interface for dynamics, which can warn of a trajectory's energy whenever the search jumps to an unrelated structure. A real change of electronic state at a given structure shows against its single point, and is then listed as a doubt.", "states": "All of these are r²SCAN+rVV10's, unless a key names another method. An atom's number is its place in the cell, and a bonded neighbour is any atom within about 1.3 times the sum of the covalent radii, which at a saddle can be a mere contact. Energies count from the surface before the step, with any arriving gas far away. Atoms' moments are Hirshfeld's. The dipole is the whole cell's, and is positive where its positive end is on top. The room above a site is the mean distance to the inhibitors' nearest heavy atom from points 1.5, 3 and 4.5 Å above it, each counted up to 6 Å. Positions are those of the precursor and the atoms that hold it, with the vacuum along +z.", "rates": "Rates are by transition-state theory, from each named method's energies on r²SCAN+rVV10's structures, with a value for each temperature. The spread is the range of the methods' logarithms. rev-vdW-DF2 and optB88-vdW are close kin, so their agreement shows little. Gases are ideal, with their translation, rigid rotation, symmetry number and spin. Vibrations from the clean face are r²SCAN+rVV10's harmonic ones for the same sort of state without the inhibitor, so they leave out any entropy that crowding takes. Estimated vibrations come from a rule of ours, which turns a gas's rigid motions into soft vibrations and is fitted to calculated ones, so their prefactors are only typical ones. On 919 calculated states, most of them outside that fit, it misses the free energy's thermal part by 12% on average (about 13-fold in a rate at 280 °C), and by far more with bulky ligands, so it's shifted to match a like calculated state where there is one. Every site is taken to cover 0.2 nm², to match the calculated one, to ignore its neighbours and to trap each molecule that strikes it while it's empty. Desorption follows from that by detailed balance. “At once” marks a constant over kT/h, about 10¹³ s⁻¹, where this theory fails and no spread is given. A reaction's rate is how fast an unreacted site is converted for good, if that were its only reaction. A product can fall back until its by-product leaves, or until a further step uses it up, which is assumed to take a second. Only the time that a site spends unreacted is counted, so a rate can exceed that step's. A reaction with no barrier, whose product lies below the bound molecule, is taken straight from the gas, with no wait as that molecule, so its rate is an upper limit. The rate includes the wait for a molecule, so it can't exceed the collisions, and methods that all reach that limit may still differ on the barrier. Tunnelling, other conformers and a weakly bound molecule's free gliding are left out, so the spread isn't the whole error. These are single steps on an ideal face, and not rates of growth."}, "known_errors": ["A second check judged r²SCAN+rVV10's mean errors by pass marks that we fixed beforehand. Its measurements are mostly of small molecules, and its desorptions mostly of weakly bound ones, near 200 K. The 55 free-energy barriers to desorption from metals were 22% off, mostly too high, which passes, but is no better than guessing one value for all (rev-vdW-DF2 was 30% off, mostly too low, and misses). Without Au and Ag r²SCAN+rVV10's error is 32%, which would miss. The 31 on bare oxides and graphite were 18% off, which passes (rev-vdW-DF2 was 29% off, and misses). The 20 prefactors of desorption were 1.5 decades off, mostly too high, which only just passes, but is no better than guessing one value for all. The 16 free-energy barriers to a first reaction on metals were 26% off, mostly too low, which misses (rev-vdW-DF2 was 26% off, mostly too low, and misses). The 14 free-energy barriers to a layer's decomposition on metals were 51% off, mostly too high, which misses, and is no better than guessing one value for all (rev-vdW-DF2 was 50% off, and misses). The worst was four times too high, in a perfect layer that left its fragments no free site, and 3 more layers gave no value. The 10 chances that a precursor reacts at a collision were 4.2 decades off, too high in 8, which misses, and is no better than guessing one value for all (rev-vdW-DF2 was 4.0 decades off, too high in 8, and misses). About half of those references are our estimates from the dose that saturates a face, whereas the calculation is for its best site. The 12 chances that H₂ or CH₄ reacts at a collision with a metal were 1.6 decades off, too high in 12, which passes (rev-vdW-DF2 was 1.0 decades off, too high in 10, and passes). The 43 full layers' densities were 27% off, which misses. On metals the outcome was right for 42 of 43 molecules that react on heating, and 18 of 27 that leave whole, which misses. Another 5 of its slowest cases hadn't ended. No rate was checked for a precursor of Mo, Ru or Hf, on a native oxide, or for any precursor on a layer.", "The layer is one packing in a small periodic cell, on an ideal slab, and a missing molecule repeats in every cell. A real layer has a range of gaps, and boundaries and dirt, and can spread aside to make room. A co-reactant can also change it, as by hydrolysing a silane's remaining ligands. So these numbers don't say whether a real film grows. No barrier in a layer has been checked against a measurement.", "Forty cases on layers were searched again, from another seed and with twice the effort. In r²SCAN+rVV10, 76 bound states moved by 0.06 eV on average (5% of the binding), and three were lower by 0.2 to 0.9 eV. 126 reactions' tops moved by 0.15 eV (13% of their mean distance from the gas's level): 12 were lower by 0.2 to 1.3 eV, and 14 higher by 0.2 to 1.0. Both searches share their potentials and their rules for sites, and can miss the same path.", "Outside the rates, energies are electronic ones, extrapolated to no smearing, with no zero-point, thermal or entropy terms and no spin–orbit coupling. They hold for this slab and coverage, and the slab's size wasn't varied for this case.", "These are calculated steps on ideal slabs, and no forecast of whether or where a film grows, even where the methods agree. A rule that we built on such steps called 22 of 50 published cases of selective deposition rightly (44%), where always saying “no selectivity” gets 25.", "The TaN(100) slab isn't in its lowest form. The values here count from the slab as it was prepared, unless they say otherwise. We didn't test whether a state has taken a lower form.", "Our TaN(100) has only three planes, which may be too few. "], "doubts": ["Real cubic TaN has vacancies. This perfect, thin slab distorts, which lifts one top N in four and lowers the energy by about 0.17 eV for each top Ta. That pattern is this cell's, not a measured one, and an adsorbate can change it."], "on_the_layer_with_one_molecule_missing": {"doubts": ["Some of these results are doubtful; see the notes after them."], "the_layer_alone": {"room_above_the_roomiest_site_Å": 4.4, "moments_muB": {"cell": 0.69}, "work_function_eV": 2.63, "dipole_e_Å": 0.88}, "reactions": [{"sort": "scission of its Mo–Cl bond", "equation": "MoO₂Cl₂ → MoO₂Cl* + Cl*", "outcome": "Its products didn't keep their bonds as DFT relaxed them."}, {"sort": "the reaction of a pose as DFT relaxed it", "equation": "MoO₂Cl₂ → its products* (Mo–Cl parted)", "outcome": "A pose that the learned potential had reached from the gas, with springs keeping the precursor whole, reacted as DFT relaxed it. No barrier before that pose was searched for.", "doubts": ["Some of these results are doubtful; see the notes after them."], "values": [{"quantity": "reaction energy with all the products on the surface, from the layer and the gas apart", "eV": {"r²SCAN+rVV10": -6.38, "optB88-vdW": -5.65, "rev-vdW-DF2": -5.25}, "agreement": "The slab's 3 methods with dispersion agree on the sign, and span 1.13 eV, or 18% of r²SCAN+rVV10's value."}], "notes": ["optB88-vdW's values are less sure, since the program warned of the products on the surface and the layer alone (density in vacuum).", "In optB88-vdW the atoms' moments differ much from r²SCAN+rVV10's in the products on the surface and the layer alone.", "rev-vdW-DF2's values are less sure, since the program warned of the products on the surface and the layer alone (density in vacuum).", "In rev-vdW-DF2 the atoms' moments differ much from r²SCAN+rVV10's in the products on the surface and the layer alone."], "states": [{"state": "the products on the surface", "energy_eV": -6.38, "height_of_its_Mo_above_the_undisturbed_layer's_highest_heavy_atom_Å": -2.8, "other_changes_among_the_surface's_own_bonds": "Ta77–N92 and Ta80–N92 parted", "bader_charges_e": {"Mo139": 1.66}, "moments_muB": {"cell": 0.29, "Mo139": 0.0}, "work_function_eV": 3.9, "dipole_e_Å": -0.29}], "notes_on_the_results": {"doubts": ["The program warned of the electronic state or energy of the products on the surface (density in vacuum)."]}}], "not_searched": ["No further reaction was searched, since in the learned potential the precursor reacts freely with the face itself."], "note_on_the_rates": "The bound precursor hardly leaves at these temperatures, so its metal is taken up however slowly it then reacts.", "rates": {"celsius": [250, 400, 550], "gas_pressure_Pa": 10, "log10_collisions_with_a_site_per_second": [4.2, 4.2, 4.1], "the_whole_molecule": {"vibrations": "estimated", "entropy_of_adsorption_J_per_mol_K_at_400_C_and_1_bar": -227, "log10_share_of_sites_taken_if_it_did_not_react": {"r²SCAN+rVV10": [0.0, 0.0, 0.0], "rev-vdW-DF2": [0.0, 0.0, 0.0], "optB88-vdW": [0.0, 0.0, 0.0], "spread": [0.0, 0.0, 0.0]}}, "reactions": [{"equation": "MoO₂Cl₂ → its products* (Mo–Cl parted)", "note": "No barrier was found on the path to its product, so its rate is an upper limit.", "vibrations": "estimated", "log10_chance_that_a_colliding_molecule_reacts_before_it_leaves": {"r²SCAN+rVV10": [0.0, 0.0, 0.0], "rev-vdW-DF2": [0.0, 0.0, 0.0], "optB88-vdW": [0.0, 0.0, 0.0], "spread": [0.0, 0.0, 0.0]}, "log10_rate_per_site_per_second": {"r²SCAN+rVV10": [4.2, 4.2, 4.1], "rev-vdW-DF2": [4.2, 4.2, 4.1], "optB88-vdW": [4.2, 4.2, 4.1], "spread": [0.0, 0.0, 0.0]}}]}, "notes_on_the_results": {"doubts": ["The program warned of the electronic state or energy of the layer alone (density in vacuum)."]}}, "run_times": ["annealing of the layer with the learned potential PET-MAD and D3(BJ), 2 runs (138 to 159 atoms): 250 to 773 s each on 16 vCPUs (AMD EPYC, Intel Xeon).", "search for the precursor's poses on the layer with the learned potential PET-MAD and D3(BJ), 2 runs (143 to 164 atoms): 753 to 826 s each on 16 vCPUs (AMD EPYC).", "search for the precursor's reaction in the layer with the learned potential PET-MAD and D3(BJ), 2 runs (143 to 164 atoms): 2,026 to 2,541 s each on 16 vCPUs (AMD EPYC).", "r²SCAN+rVV10 relaxation of a molecule in the DFT code, with the learned potential PET-MAD choosing the steps (5 atoms): 22 s on 8 vCPUs (AMD EPYC).", "r²SCAN+rVV10 single point of a molecule in the DFT code, with a search for lower electronic states (5 atoms): 33 s on 8 vCPUs (AMD EPYC).", "r²SCAN+rVV10 relaxation, with the learned potential PET-MAD choosing the steps, 17 runs (138 to 164 atoms): 172 to 4,023 s each on 16 vCPUs (AMD EPYC, Intel Xeon).", "anneals by molecular dynamics, and relaxations with a learned potential, and not DFT, 5 runs (143 to 164 atoms): 50 to 195 s each on one shared H100.", "r²SCAN+rVV10 single point, with a search for lower electronic states, 11 runs (138 to 164 atoms): 2,904 to 5,189 s each on 32 vCPUs (AMD EPYC, Intel Xeon).", "r²SCAN+rVV10 search for a saddle in the DFT code, with the learned potential PET-MAD choosing the steps, 3 runs (143 to 164 atoms): 6,294 to 9,120 s each on 16 vCPUs (Intel Xeon).", "rev-vdW-DF2 single point, with a search for lower electronic states, 10 runs (138 to 164 atoms): 486 to 1,036 s each on 32 vCPUs (AMD EPYC, Intel Xeon).", "optB88-vdW single point, with a search for lower electronic states, 10 runs (138 to 164 atoms): 464 to 1,767 s each on 32 vCPUs (AMD EPYC, Intel Xeon).", "rev-vdW-DF2 single point of a molecule in the DFT code, with a search for lower electronic states (5 atoms): 16 s on 8 vCPUs (AMD EPYC).", "optB88-vdW single point of a molecule in the DFT code, with a search for lower electronic states (5 atoms): 15 s on 8 vCPUs (AMD EPYC)."]}